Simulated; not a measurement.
{"formula": "C7H6N4O4", "space_group": "P-1", "property": "refractive index and optical absorption", "method": {"name": "r²SCAN+rVV10 by independent particles, moved to HSE06's gap, without excitons, local fields, phonons or spin–orbit coupling", "program": "dft", "known_error": "In our tests on three crystals of molecules or rare-gas atoms the refractive index was 6 to 9% too high, partly because their relaxed cells are denser than the measured ones."}, "notes": ["Local fields, which are strong in a molecule or a molecular ion, would lower the index most along its bonds, and can halve the birefringence, though they hardly changed a carbonate's.", "The onsets rest on HSE06's gap, which is too narrow in such crystals, and leave out excitons, which lower a real edge and so take back much of that error, or reverse it. In our two tests, that gap lay 0.3 and 0.4 eV above the measured edge of absorption.", "Coordinates of k are in the reciprocal axes of the conventional cell."], "caution": "The crystal's structure or ground state is in some doubt; see the notes after the results.", "values": {"refractive_index_at_long_wavelengths": 2.13, "electronic_permittivity": 4.79, "refractive_index_at_589_nm": 2.97, "refractive_index_at_589_nm_by_polarisation": {"at 46° from a": 1.63, "at 22° from c": 2.49, "at 39° from b": 4.8}, "birefringence_at_long_wavelengths": 1.24, "birefringence_at_589_nm": 3.17, "abbe_number": null, "onset_of_direct_absorption_at_1_per_μm_eV": 2.1, "onset_above_band_gap_eV": 0.06, "onset_of_direct_absorption_at_10_per_μm_eV": 2.2, "direct_absorption_at_589_nm_per_μm": 1.4, "efficiency_of_an_ideal_solar_cell_0.5_μm_thick_by_direct_absorption_percent": 18.6}, "structure": {"cell": {"a": 4.508, "b": 9.301, "c": 9.624, "alpha": 89.48, "beta": 94.9, "gamma": 102.12}, "sites": [["C", "2i", 0.0124, 0.2438, 0.3834], ["C", "2i", 0.0271, 0.2464, 0.1345], ["C", "2i", 0.1095, 0.1845, 0.2635], ["C", "2i", 0.127, 0.6413, 0.8755], ["C", "2i", 0.1556, 0.6464, 0.6255], ["C", "2i", 0.2174, 0.588, 0.754], ["C", "2i", 0.2699, 0.0669, 0.2643], ["H", "2i", 0.0865, 0.2014, 0.0402], ["H", "2i", 0.1879, 0.5974, 0.9758], ["H", "2i", 0.2301, 0.6065, 0.5321], ["H", "2i", 0.3259, 0.0144, 0.3605], ["H", "2i", 0.4457, 0.1145, 0.9412], ["H", "2i", 0.4707, 0.1398, 0.7593], ["O", "2i", 0.0474, 0.763, 0.3812], ["O", "2i", 0.2781, 0.1215, 0.5453], ["O", "2i", 0.3702, 0.397, 0.8714], ["O", "2i", 0.5119, 0.4439, 0.663], ["N", "2i", 0.0845, 0.1974, 0.5244], ["N", "2i", 0.3468, 0.0225, 0.1464], ["N", "2i", 0.3779, 0.4688, 0.7631], ["N", "2i", 0.476, 0.9093, 0.1495]], "relaxed_in": "r²SCAN+rVV10", "starting_structure": "a measured one from the Crystallography Open Database"}, "ground_state": {"method": "r²SCAN+rVV10", "program": "dft", "energy_above_hull_meV_per_atom": 545, "magnetic_order": "none"}, "notes_on_the_results": {"notes": ["Every transition is moved up by 0.57 eV, which makes the least direct gap 2.10 eV, as in HSE06. The band gap in HSE06 is 2.04 eV, and without phonons nothing is absorbed between the two.", "The transition across r²SCAN+rVV10's least direct gap, at the zone-boundary point k = (0.5, −0.5, 0), is forbidden or nearly so: its Kane energy 2|p|²/m is under 0.01 eV. The first transition at that point whose mean Kane energy is 1 eV or more lies 0.19 eV higher. But absorption is strong just above that gap, so the transition across the least direct gap doesn't describe the edge.", "Some polarisation reaches 1 per μm at 2.10 eV, and at 2.29 eV all of them do, a spread of 0.19 eV. The first polarisation lies at 41° from b and the last at 50° from b, 88° apart.", "Up to 9 eV, the mean ε₂, smoothed by 0.1 eV, has 5 peaks, of which the lowest in energy and the most prominent are 8.4 at 2.5 eV, 3.1 at 4.2 eV, 4.0 at 5.1 eV and 1.5 at 7.0 eV.", "Light of 589 nm lies above the direct gap, so the index there is the real part of a complex one, which we haven't tested and which can change fast with the wavelength. The mean index doesn't rise from 656 nm to 486, where it is 2.54 and 2.42, so it has no Abbe number.", "The mean indices, the absorption, its onsets and the efficiency are from n and k averaged over the three principal polarisations, whose permittivities are the eigenvalues of the complex tensor. The electronic permittivity is the mean of those eigenvalues in the static limit, and so needn't be the mean index squared. At 589 nm the three polarisations have indices of 1.63, 2.49 and 4.80, and coefficients 4πk/λ of 0.12, 0.27 and 3.8 per μm. The onsets that are given for single polarisations are for linear ones, which needn't be these. Where the polarisations differ much, a real film or powder can be far from their mean, depending on its grains' size and orientation.", "Sunlight (AM1.5G) offers 13.7 mA/cm² above the band gap of 2.04 eV, of which a film 500 nm thick on a mirror, with no reflection at its front, absorbs 11.6 by direct transitions. With only the radiative loss of a perfect absorber with that gap, a film's efficiency would be 18.6%.", "At photon energies where a polarisation has a negative ε₁ and an ε₂ under 0.05, it reflects light and hardly absorbs it, so its k counts as zero in the absorption, the onsets and the efficiency. That holds for a uniform film, and for these smeared lines, which have no far tails. Lines with tails could absorb much of that light, and so could a film of very fine grains, unless all three ε₁ are negative. Counting that k would raise the efficiency from 18.6 to 19.7%.", "The remaining notes are on the crystal's structure and ground state.", "Its volume ends 9% smaller than in the measured structure from which it began. The calculation leaves out thermal and zero-point expansion.", "In our tests on crystals of molecules, so narrow a gap in r²SCAN+rVV10 was typically 25 to 40% narrower than HSE06's, which may itself be too narrow."]}, "run_times": {"this_property": ["HSE06 single point with band energies (42 atoms, 54 k-points, bands at 6 k-points): 33 s on 32 vCPUs (AMD EPYC).", "r²SCAN+rVV10 single point with independent-particle optics (42 atoms, 48 k-points, 12-point k-mesh for the optics, 176 bands, k·p interpolation between the k-points): 36 s on 16 vCPUs (AMD EPYC).", "r²SCAN+rVV10 single point with independent-particle optics (42 atoms, 48 k-points, 1 k-point for the optics, 54 empty bands): 23 s on 16 vCPUs (AMD EPYC).", "Together these used 33 vCPU-minutes."]}}